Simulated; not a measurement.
{"formula": "Ti4AlGeC2", "space_group": "P-6m2", "property": "optical response and colour of a metal", "method": {"name": "r²SCAN", "program": "dft", "known_error": "In our tests on 21 metals, its reflectance near 633 nm missed the measured one by 4 percentage points in the median, but by 19 to 28 in copper, TiN and AuAl₂, and in an earlier test by 38 in VN."}, "notes": ["The spectrum is that of independent particles, without local fields or spin–orbit coupling. The free electrons' damping isn't calculated, but taken as 0.1 eV. The transitions between bands are smeared by 0.1 eV, and their lifetimes, which would smooth peaks and dips, are left out.", "A reflectance is a flat surface's at normal incidence, and the colour is that of its mirror reflection in daylight. They and ε are means over polarisations. The film is free-standing and has that mean ε, and the sunlight is AM1.5G. The sphere is far smaller than the wavelength, and a value for a range is a mean over photon energy. The dip is the lowest clear local minimum from 390 to 750 nm, and its place is only rough.", "The lowest plasmon is taken as the first energy at which ε₁ rises through zero with an ε₂ under 2, or under 5 if that zero is sharp. The strongest peak of energy loss can lie far higher. Over 8 eV ε₁ often grazes zero, so the plasmon can be many eV wide, and another zero could have counted. Its energy hasn't been tested against measurement."], "values": {"unscreened_plasma_energy_of_free_electrons_eV": 3.75, "least_unscreened_plasma_energy_over_polarisations_eV": 2.9, "polarisation_of_plasmon_and_onset": "across c", "lowest_plasmon_eV": 17.12, "interband_onset_eV": null, "reflectance_percent": {"450 nm": 45, "550 nm": 46, "633 nm": 49, "650 nm": 50}, "permittivity_at_633_nm": {"ε1": 2.7, "ε2": 17}, "dip_in_reflectance": {"wavelength_nm": 410, "reflectance_percent": 43}, "interband_ε2": {"0.5 eV": 39, "0.75 eV": 31, "1 eV": 31, "1.25 eV": 27, "1.5 eV": 22, "2 eV": 16, "3 eV": 14, "5 eV": 11}, "colour_CIELAB": {"L*": 74, "a*": 1, "b*": 2, "C*": 2}, "sunlight_absorbed_by_an_opaque_piece_percent": 47, "daylight_through_a_10_nm_film_percent": 28, "width_of_hyperbolic_range_eV": 0.0, "absorption_of_a_small_sphere_in_water_um2_per_um3": {"400 to 700 nm": 14, "700 to 1350 nm": 5.4}, "mean_interband_ε2_from_800_to_2500_nm": 29}, "structure": {"cell": {"a": 3.071, "c": 13.297}, "sites": [["Ti", "2g", 0, 0, 0.3428], ["Ti", "2h", "1/3", "2/3", 0.1701], ["Al", "1a", 0, 0, 0], ["Ge", "1d", "1/3", "2/3", 0.5], ["C", "2i", "2/3", "1/3", 0.2562]], "relaxed_in": "r²SCAN", "starting_structure": "a calculated one from the Open Quantum Materials Database"}, "ground_state": {"method": "r²SCAN", "program": "dft", "energy_above_hull_meV_per_atom": 17, "magnetic_order": "none"}, "notes_on_the_results": {"notes": ["The free electrons' plasma energy is 3.75 eV (4.1 across c and 2.9 along c). The plasmon is given for light polarised across c, where the crystal conducts best. That polarisation's ε₁ first rises through zero at 0.79 eV, but with an ε₂ of 35 that is too damped to count as a plasmon. The lowest zero that is sharp, or has little loss, is the plasmon at 17.12 eV.", "Up to 8 eV, the mean ε₂ of the transitions between bands has a local peak of 17 at 4.3 eV. For light polarised across c, the ε₂ of the transitions between bands is already over 1 at 0.3 eV, the lowest energy that is looked at, so no onset is given. A clear window, in which it stays under 1 just above the plasmon, is looked for only where the plasmon lies under 5 eV.", "The absorption of a small sphere of it in water has no strong, clear peak between 0.5 and 5 eV, but rises to 47 μm² per μm³ by 5 eV. The sphere's plasmon needs ε₁ near −3.5 and a small ε₂.", "From 1.24 eV to 1.89 eV, ε₁ is negative for one polarisation and positive for another, and that is the widest of several such stretches. But to count as hyperbolic it has to be larger in size than ε₂ in both, and no such range is 0.05 eV wide. Within that stretch it comes nearest at 1.72 eV, where ε is −2.8 + 21i across c and 9.4 + 18i along c."]}, "run_times": {"this_property": ["r²SCAN single point with independent-particle optics (8 atoms, 784 k-points, 93 bands, k·p interpolation between the k-points): 67 s on 4 vCPUs (AMD EPYC)."]}}